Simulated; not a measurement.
{"material": "amorphous SiO₂/largely crystalline HfO₂ with an oxide layer of 50% Ba and 50% La, at 3.6×10¹⁴ cations/cm²", "family": "thinner and thicker dipole layers between amorphous silica and largely crystalline hafnia", "design": {"dopant": "La", "codopant": "Ba", "share": 50, "cations": 4}, "added_cations_1e14_per_cm2": {"Ba": 1.81, "La": 1.81}, "method": "Learned potentials made this structure. NEP89 quenched the two films, and PET-MAD relaxed them, and then, with every mass set to 25 u, melted the middle of the stack at 5000 K, held it at 3200 K for 4.5 ps, cooled it to 1400 K in 9 ps and then to 100 K, and relaxed it. r²SCAN at 500 eV (PAW, Γ point, dipole correction) then relaxed it for up to 12 steps, towards 0.12 eV/Å. Atoms tagged 0 stayed where the potentials put them, and those tagged 2 moved as one body. The undoped stacks' and crystalline oxides' values were calculated beforehand in the DFT code, with the same PAW files. A threshold shift is the vacuum step of a blank, which is the same stack with a layer of HfO₂, less this stack's. The blank's layer has as many cations as this one. What HSE06 adds to the blank is taken from a blank with eight. No cell was tested for whether bonds still join the silica to the hafnia.", "check_against_measurements": "At this dose the method failed its check. With La, Al and Y, mean shifts from the blank were 0.165 V off, where predicting no shift gives 0.166, though the three came out in the measured order. From the stack with no layer, which wasn't the check's zero, they were 0.05 V off. The measured values were interpolated or scaled from other doses, and the other elements and quantities are unchecked at this one. No measured shift was compared for Ba. Measured with La alone, in other stacks: −55 mV for each 10¹⁴/cm² (Suarez-Segovia et al., IEEE Electron Device Letters), and −0.35 V from a cap of unknown dose (Sato et al., VLSI Symposium 2008).", "limits": "There is no silicon channel, gate metal or fixed charge, and the layer was put at the interface by hand. The potentials have no explicit long-range electrostatics. PET-MAD's energies favour large dipoles more than r²SCAN's do, so it probably exaggerates differences between layers. The slab's free faces can set its gap. The melt's height is fixed by an assumed volume for each oxide, which the added thickness mostly repeats.", "note": "This is one small glass. Its step scatters from glass to glass by 0.6 to 1.2 V, depending on the layer, so only the mean of many is a prediction. A state's shares are as the DFT code divides it among the atoms, and another division would give other shares.", "zero_of_the_shifts": "The blank only adds HfO₂ to HfO₂, which should shift nothing, yet its vacuum step lies 0.21 ± 0.05 V from that of the stack with no layer, for an unknown cause. So the zero of these shifts is unsure by about that much, and those from the blank were mostly more negative than the measured ones.", "threshold_shift_of_all_cells_V": {"mean": -0.642, "standard_error": 0.069, "cells": 128, "mean_from_the_stack_with_no_layer": -0.429}, "r2SCAN": {"vacuum_step_hafnia_less_silica_eV": -0.33, "slab_gap_eV": 4.316, "highest_filled_state_shares": {"Si": 0.01, "O": 0.94, "Hf": 0.04, "La": 0.0, "Ba": 0.01}, "lowest_empty_state_shares": {"Si": 0.0, "O": 0.41, "Hf": 0.58, "La": 0.0, "Ba": 0.0}, "threshold_shift_V": -1.027, "largest_force_left_eV_per_angstrom": 0.1, "dopants": {"Ba": {"effective_coordination_number": 5.74, "oxygen_bond_angstrom": 2.705, "share_of_its_oxygens_on_Si": 0.73, "share_of_its_oxygens_on_Hf": 0.47}, "La": {"effective_coordination_number": 5.78, "oxygen_bond_angstrom": 2.463, "share_of_its_oxygens_on_Si": 0.75, "share_of_its_oxygens_on_Hf": 0.58}}, "Si_O_Si_bridges": 41, "oxygens_on_one_Si": 14, "O_O_bonds": 0}, "structure_from_the_learned_potentials": {"cell_angstrom": [10.5, 10.5, 28.0], "elements": "Si Si O O O O Si Si O Si Si Si O O Si O O O O O Si Si Si O Si Si O O Si Si O Si O O O O O Si Si O O O O O O O O O O O Si O Si O O O Si O O O Si O O O O O O O O Si Si O O O O O O O O Hf Hf O Hf Hf O O Hf O O Hf Hf O O O Hf O O O O O O O Hf O O Hf Hf Hf Hf O O Hf Hf O O O Hf Hf O O O O O O Hf O O Hf Hf O O O O Hf O O Hf O O O Hf O Hf O La O O Ba La O O Ba O", "tags": "010100010111011111010101011000001110111100011011101101011010000110011010122222112222222112211212121211111112222112212221112122121212211111221111111111111", "positions_angstrom": [[0.085, 1.847, 6.269], [1.083, 8.162, 9.284], [5.733, 1.923, 8.932], [2.964, 2.497, 12.467], [9.48, 2.924, 5.638], [9.494, 8.159, 6.209], [8.336, 3.964, 6.265], [1.168, 10.205, 11.603], [6.788, 7.422, 5.98], [3.048, 1.728, 11.093], [6.962, 2.061, 9.98], [6.529, 0.045, 12.377], [6.843, 3.628, 5.69], [3.687, 8.45, 12.397], [4.356, 9.188, 11.098], [6.749, 1.261, 11.355], [8.379, 5.838, 10.542], [1.844, 10.06, 13.09], [8.656, 5.58, 6.161], [9.544, 7.886, 13.179], [0.212, 9.227, 6.56], [4.008, 4.742, 14.528], [4.4, 2.756, 8.537], [9.861, 3.701, 9.904], [8.275, 7.118, 6.641], [8.811, 7.152, 9.727], [1.544, 8.972, 10.611], [4.267, 8.167, 5.198], [3.259, 9.254, 5.948], [3.869, 7.798, 8.316], [1.657, 8.867, 5.837], [5.261, 3.991, 5.951], [5.113, 0.949, 16.238], [0.07, 5.473, 13.991], [1.858, 7.645, 14.163], [4.216, 2.88, 5.326], [3.857, 0.253, 10.923], [6.329, 0.636, 15.18], [9.445, 6.6, 14.229], [3.556, 2.81, 9.933], [1.594, 2.156, 5.72], [10.28, 0.24, 6.073], [2.362, 7.375, 8.744], [4.501, 8.25, 9.763], [1.482, 1.143, 10.915], [8.092, 7.309, 8.261], [8.36, 1.554, 9.322], [10.083, 10.146, 11.85], [7.498, 1.723, 15.261], [3.715, 9.208, 7.519], [8.687, 4.29, 10.889], [8.473, 8.398, 10.719], [5.203, 6.975, 5.877], [7.229, 3.583, 10.518], [8.313, 3.641, 7.846], [6.727, 9.589, 15.445], [8.999, 8.988, 12.129], [0.012, 2.103, 7.871], [10.424, 7.082, 9.581], [4.516, 6.73, 7.317], [3.172, 1.799, 5.997], [5.078, 5.465, 5.252], [3.427, 1.845, 7.608], [5.122, 5.339, 13.546], [4.419, 3.324, 15.191], [3.462, 0.288, 5.441], [4.916, 3.97, 7.564], [5.885, 9.303, 11.605], [7.893, 9.856, 12.933], [9.313, 2.744, 8.739], [2.806, 8.865, 13.732], [0.502, 9.185, 8.179], [5.706, 9.918, 18.342], [4.251, 4.363, 20.989], [1.775, 2.608, 22.747], [4.584, 6.113, 22.801], [9.834, 2.606, 22.802], [1.775, 6.11, 22.748], [10.333, 2.228, 15.195], [1.584, 6.139, 15.4], [3.141, 9.61, 21.274], [7.024, 9.612, 22.746], [5.729, 7.859, 22.376], [0.477, 4.355, 22.377], [4.251, 0.861, 20.99], [1.724, 7.861, 20.788], [0.476, 7.857, 22.375], [0.5, 9.69, 18.177], [5.005, 7.871, 17.134], [0.48, 0.856, 22.377], [8.392, 9.609, 21.274], [9.143, 3.896, 12.35], [8.135, 5.988, 19.151], [9.504, 0.858, 20.989], [9.419, 2.744, 16.836], [6.974, 7.856, 20.788], [8.69, 0.975, 17.414], [1.775, 9.608, 22.747], [0.227, 6.339, 18.703], [7.025, 6.112, 22.748], [2.864, 2.677, 19.092], [5.629, 6.23, 19.001], [6.756, 4.32, 18.698], [5.742, 0.696, 13.618], [5.722, 2.368, 18.443], [1.416, 7.985, 18.707], [1.406, 4.367, 18.599], [3.14, 6.112, 21.274], [5.726, 0.859, 22.376], [4.583, 9.609, 22.801], [7.022, 2.608, 22.746], [4.132, 9.791, 17.052], [9.162, 6.07, 17.401], [9.834, 6.107, 22.799], [1.724, 4.36, 20.791], [2.972, 9.533, 18.984], [8.39, 2.606, 21.275], [8.391, 6.107, 21.274], [4.581, 2.613, 22.802], [8.045, 9.521, 19.217], [0.168, 4.673, 16.833], [2.237, 7.38, 17.008], [9.501, 4.355, 20.99], [8.123, 2.732, 19.207], [3.141, 2.612, 21.274], [6.974, 0.859, 20.79], [2.818, 0.937, 17.118], [5.726, 4.361, 22.377], [4.173, 2.722, 17.159], [6.971, 4.361, 20.791], [5.273, 4.493, 17.311], [1.724, 0.862, 20.789], [9.502, 7.858, 20.987], [6.657, 8.012, 18.625], [10.069, 7.129, 15.712], [2.777, 6.079, 19.203], [7.187, 0.869, 18.708], [0.394, 2.506, 18.294], [4.252, 7.861, 20.987], [9.834, 9.607, 22.801], [1.582, 0.861, 18.665], [7.732, 7.506, 17.02], [4.08, 6.094, 17.657], [3.755, 9.244, 15.002], [5.95, 7.418, 14.905], [8.075, 4.348, 17.045], [2.733, 4.415, 17.147], [6.893, 3.573, 13.629], [0.792, 3.193, 13.331], [2.408, 4.673, 14.182], [7.907, 6.184, 14.364], [9.44, 9.822, 15.727], [3.876, 6.08, 15.541]]}, "structure_after_r2SCAN": {"cell_angstrom": [10.5, 10.5, 28.0], "elements": "Si Si O O O O Si Si O Si Si Si O O Si O O O O O Si Si Si O Si Si O O Si Si O Si O O O O O Si Si O O O O O O O O O O O Si O Si O O O Si O O O Si O O O O O O O O Si Si O O O O O O O O Hf Hf O Hf Hf O O Hf O O Hf Hf O O O Hf O O O O O O O Hf O O Hf Hf Hf Hf O O Hf Hf O O O Hf Hf O O O O O O Hf O O Hf Hf O O O O Hf O O Hf O O O Hf O Hf O La O O Ba La O O Ba O", "tags": "010100010111011111010101011000001110111100011011101101011010000110011010122222112222222112211212121211111112222112212221112122121212211111221111111111111", "positions_angstrom": [[0.085, 1.847, 6.269], [1.062, 8.143, 9.273], [5.733, 1.923, 8.932], [2.734, 2.486, 12.402], [9.48, 2.924, 5.638], [9.494, 8.159, 6.209], [8.336, 3.964, 6.265], [1.05, 10.288, 11.439], [6.788, 7.422, 5.98], [2.953, 1.753, 11.023], [6.968, 2.042, 9.949], [6.462, 0.123, 12.411], [6.843, 3.628, 5.69], [3.472, 8.458, 12.278], [4.284, 9.227, 11.096], [6.727, 1.142, 11.228], [8.336, 5.845, 10.546], [1.7, 10.213, 12.937], [8.656, 5.58, 6.161], [9.474, 7.964, 13.041], [0.212, 9.227, 6.56], [3.797, 4.923, 14.368], [4.4, 2.756, 8.537], [9.835, 3.718, 9.902], [8.275, 7.118, 6.641], [8.772, 7.162, 9.737], [1.477, 8.984, 10.579], [4.267, 8.167, 5.198], [3.259, 9.254, 5.948], [3.869, 7.798, 8.316], [1.657, 8.867, 5.837], [5.261, 3.991, 5.951], [4.651, 1.028, 16.056], [-0.135, 5.562, 13.956], [1.608, 7.824, 14.018], [4.216, 2.88, 5.326], [3.826, 0.298, 10.894], [6.014, 0.862, 15.175], [9.273, 6.733, 14.125], [3.556, 2.848, 9.921], [1.594, 2.156, 5.72], [10.28, 0.24, 6.073], [2.362, 7.375, 8.744], [4.516, 8.301, 9.756], [1.434, 1.15, 10.656], [8.092, 7.309, 8.261], [8.369, 1.547, 9.295], [9.958, 10.24, 11.647], [7.005, 2.074, 15.552], [3.715, 9.208, 7.519], [8.646, 4.292, 10.876], [8.348, 8.434, 10.658], [5.203, 6.975, 5.877], [7.207, 3.559, 10.503], [8.313, 3.641, 7.846], [6.533, 9.853, 15.342], [8.906, 9.082, 12.032], [0.012, 2.103, 7.871], [10.388, 7.086, 9.592], [4.516, 6.73, 7.317], [3.172, 1.799, 5.997], [5.078, 5.465, 5.252], [3.427, 1.845, 7.608], [4.985, 5.47, 13.445], [4.089, 3.5, 15.082], [3.462, 0.288, 5.441], [4.916, 3.97, 7.564], [5.725, 9.308, 11.859], [7.851, 9.946, 12.922], [9.313, 2.744, 8.739], [2.608, 8.982, 13.573], [0.502, 9.185, 8.179], [5.281, 10.061, 18.164], [3.819, 4.528, 20.768], [1.342, 2.772, 22.526], [4.152, 6.277, 22.58], [9.401, 2.77, 22.58], [1.343, 6.275, 22.526], [9.844, 2.319, 15.101], [1.394, 6.325, 15.253], [2.709, 9.774, 21.053], [6.591, 9.776, 22.524], [5.296, 8.023, 22.154], [0.045, 4.52, 22.155], [3.819, 1.025, 20.769], [1.291, 8.025, 20.567], [0.044, 8.021, 22.154], [0.101, 9.818, 17.984], [4.697, 8.032, 16.95], [0.047, 1.02, 22.156], [7.96, 9.773, 21.052], [9.056, 3.887, 12.345], [7.727, 6.177, 18.932], [9.071, 1.022, 20.768], [8.814, 2.839, 16.726], [6.542, 8.021, 20.567], [8.408, 0.98, 17.347], [1.342, 9.773, 22.526], [-0.156, 6.509, 18.384], [6.593, 6.276, 22.527], [2.446, 2.893, 18.778], [5.234, 6.396, 18.806], [6.259, 4.459, 18.491], [5.74, 1.016, 13.539], [5.313, 2.451, 18.225], [1.026, 8.126, 18.502], [0.897, 4.51, 18.36], [2.708, 6.277, 21.053], [5.294, 1.023, 22.155], [4.151, 9.774, 22.58], [6.589, 2.773, 22.524], [3.672, 9.852, 16.922], [8.689, 6.184, 17.173], [9.402, 6.271, 22.578], [1.291, 4.524, 20.57], [2.567, 9.695, 18.822], [7.958, 2.771, 21.054], [7.959, 6.272, 21.052], [4.149, 2.777, 22.581], [7.631, 9.638, 19.013], [-0.526, 4.616, 16.829], [2.033, 7.76, 16.812], [9.069, 4.519, 20.769], [7.698, 2.897, 18.928], [2.709, 2.776, 21.052], [6.541, 1.023, 20.568], [2.348, 1.034, 16.895], [5.294, 4.525, 22.156], [3.759, 2.75, 16.989], [6.539, 4.525, 20.57], [4.596, 4.568, 17.348], [1.292, 1.026, 20.568], [9.07, 8.023, 20.766], [6.284, 8.154, 18.411], [9.845, 7.257, 15.616], [2.343, 6.282, 19.001], [6.79, 0.972, 18.494], [-0.05, 2.606, 18.169], [3.82, 8.025, 20.766], [9.401, 9.771, 22.579], [1.109, 1.014, 18.454], [7.323, 7.654, 16.753], [3.669, 6.317, 17.498], [3.578, 9.368, 14.806], [5.722, 7.634, 14.757], [7.433, 4.561, 16.802], [2.061, 4.879, 16.795], [6.791, 3.793, 13.651], [0.638, 3.254, 13.389], [2.23, 4.931, 13.912], [7.729, 6.355, 14.221], [9.225, 9.959, 15.607], [3.666, 6.263, 15.373]]}, "run_times": ["melt and quench of 2 cells with the learned potential PET-MAD, 64 runs (153 atoms): 1,863 to 4,908 s each on 4 vCPUs (AMD EPYC, Intel Xeon).", "r²SCAN relaxation, 128 runs (153 atoms): 119 to 816 s each on 16 vCPUs (AMD EPYC, Intel Xeon).", "HSE06 single point, 4 runs (153 atoms): 329 to 444 s each on 16 vCPUs (AMD EPYC)."]}